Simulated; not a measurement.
{"material": "amorphous SiO₂/largely crystalline HfO₂ with an oxide layer of 50% Eu and 50% Zr", "family": "dipole layers between amorphous silica and largely crystalline hafnia", "design": {"dopant": "Zr", "codopant": "Eu", "share": 50}, "added_cations_1e14_per_cm2": {"Eu": 3.63, "Zr": 3.63}, "method": "Learned potentials made this structure. NEP89 quenched the two films, and PET-MAD relaxed them, and then, with every mass set to 25 u, melted the middle of the stack at 5000 K, held it at 3200 K for 4.5 ps, cooled it to 1400 K in 9 ps and then to 100 K, and relaxed it. r²SCAN in VASP at 420 eV (PAW, Γ point, dipole correction) then relaxed it for up to 12 steps, towards 0.12 eV/Å. Atoms tagged 0 stayed where the potentials put them, and those tagged 2 moved as one body. A threshold shift is the vacuum step of a blank, which is the same stack with a layer of HfO₂, less this stack's. The learned potential is poor for open 4f shells, so it melted Y in place of Eu, and only the DFT relaxation tells the two apart. There Eu is trivalent, with its 4f electrons held in the core, so their levels are left out of the gap. Our DFT code has no PAW file of Eu, Gd or Yb with 4f in the core, so VASP calculated these cells. The undoped ones are our DFT code's.", "check_against_measurements": "This method missed its check: for six elements, differences between mean shifts were 0.32 V off, where 0.25 was allowed and predicting no change gives 0.44. That supports a large change's direction, and not its size. The other quantities are unchecked. No measured shift was compared for Eu. No measured shift was compared for Zr.", "limits": "There is no silicon channel, gate metal or fixed charge, and the layer was put at the interface by hand. The potentials have no explicit long-range electrostatics. PET-MAD's energies favour large dipoles more than r²SCAN's do, so it probably exaggerates differences between layers. The slab's free faces can set its gap. The melt's height is fixed by an assumed volume for each oxide, which the added thickness mostly repeats.", "note": "This is one small glass. Its step scatters from glass to glass by 0.6 to 1.2 V, depending on the layer, so only the mean of many is a prediction. A state's shares are of its weight inside VASP's PAW spheres, and another division would give other shares.", "zero_of_the_shifts": "The blank only adds HfO₂ to HfO₂, which should shift nothing, yet its vacuum step lies 0.26 ± 0.05 V from that of the stack with no layer, for an unknown cause. So the zero of these shifts is unsure by about that much, and those from the blank were mostly more negative than the measured ones.", "threshold_shift_of_all_cells_V": {"mean": -0.274, "standard_error": 0.07, "cells": 127, "mean_from_the_stack_with_no_layer": -0.013}, "r2SCAN": {"vacuum_step_hafnia_less_silica_eV": -2.754, "slab_gap_eV": 2.641, "highest_filled_state_shares": {"Si": 0.01, "O": 0.99, "Hf": 0.0, "Zr": 0.0, "Eu": 0.0}, "lowest_empty_state_shares": {"Si": 0.0, "O": 0.13, "Hf": 0.77, "Zr": 0.09, "Eu": 0.01}, "threshold_shift_V": 1.246, "largest_force_left_eV_per_angstrom": 0.11, "dopants": {"Eu": {"effective_coordination_number": 5.51, "oxygen_bond_angstrom": 2.315, "share_of_its_oxygens_on_Si": 0.4, "share_of_its_oxygens_on_Hf": 0.7}, "Zr": {"effective_coordination_number": 5.02, "oxygen_bond_angstrom": 2.078, "share_of_its_oxygens_on_Si": 0.25, "share_of_its_oxygens_on_Hf": 0.75}}, "Si_O_Si_bridges": 43, "oxygens_on_one_Si": 11, "O_O_bonds": 0}, "structure_from_the_learned_potentials": {"cell_angstrom": [10.5, 10.5, 30.0], "elements": "Si O O O O O O Si O Si O O Si O Si Si O O O O O O O Si O Si Si Si O Si O O Si O Si O O O Si Si O O O O O O Si Si O O O O O O Si Si O O O O O Si Si O O O O Si O Si O Si O Hf Hf O Hf Hf Hf O O Hf Hf O O Hf Hf O Hf O O O O O O O Hf O Hf Hf O O O Hf O O O O O O Hf O O Hf O O O Hf O O O Hf O O O Hf O Hf O O O O O O O Hf Hf O Hf Hf O O O O O Zr O O O O O O O O Zr O O O Zr Zr Eu Eu O O Eu Eu", "tags": "0001010101010001011001101010100111000001011010011110001100101100101111101222212122212212112121222111122122112211111112222221122111212121122121111111111111111111111111", "positions_angstrom": [[4.192, 7.309, 6.608], [10.113, 2.678, 7.285], [5.676, 0.878, 5.486], [2.928, 7.406, 13.344], [7.445, 2.252, 6.992], [1.39, 9.472, 13.119], [2.158, 2.069, 6.763], [5.378, 9.719, 11.606], [2.629, 6.923, 6.381], [0.954, 0.146, 14.203], [1.363, 6.406, 8.709], [2.233, 8.063, 10.841], [7.486, 5.762, 8.943], [6.693, 7.176, 8.83], [5.198, 10.013, 6.306], [9.442, 0.06, 9.827], [8.448, 8.192, 6.742], [7.343, 5.076, 10.41], [6.697, 9.334, 12.494], [10.499, 6.681, 6.341], [5.989, 3.708, 5.619], [2.402, 4.051, 13.524], [0.142, 8.938, 9.518], [3.377, 1.341, 7.559], [8.106, 7.587, 11.125], [1.363, 6.176, 7.081], [6.863, 7.29, 16.152], [5.959, 2.256, 6.369], [3.928, 9.588, 12.356], [1.162, 3.162, 7.445], [6.44, 9.789, 7.327], [8.933, 5.553, 12.846], [0.895, 7.581, 9.904], [0.386, 0.967, 10.023], [8.837, 1.728, 7.589], [5.156, 6.067, 6.249], [8.263, 9.516, 9.145], [6.666, 4.734, 7.989], [5.213, 7.354, 9.447], [9.302, 6.863, 12.014], [4.788, 8.552, 5.702], [5.315, 3.424, 11.066], [4.882, 6.033, 10.367], [4.737, 2.256, 7.469], [5.577, 0.834, 11.381], [1.644, 3.34, 9.0], [6.424, 5.077, 6.395], [5.469, 2.238, 12.153], [8.95, 10.305, 11.396], [9.952, 0.386, 14.715], [5.155, 4.287, 15.702], [8.926, 6.031, 8.259], [8.643, 1.626, 9.197], [3.774, 10.405, 6.975], [2.52, 2.571, 12.854], [5.88, 4.964, 11.113], [4.245, 7.67, 8.206], [7.83, 5.786, 5.894], [5.256, 8.722, 10.35], [1.404, 4.589, 6.758], [0.618, 5.863, 15.02], [8.223, 8.99, 12.0], [8.938, 6.659, 6.749], [8.978, 0.225, 6.977], [3.405, 6.489, 16.05], [2.813, 1.052, 9.056], [0.095, 6.68, 11.058], [1.68, 1.905, 9.852], [1.471, 1.653, 13.731], [2.605, 8.631, 12.295], [5.924, 5.295, 12.694], [8.029, 9.513, 7.535], [7.932, 1.54, 20.301], [9.616, 1.469, 24.087], [4.369, 9.302, 22.986], [0.87, 7.864, 24.51], [6.117, 1.467, 24.087], [9.178, 1.681, 16.143], [9.616, 6.718, 24.086], [4.7, 9.223, 20.838], [2.618, 8.186, 22.693], [7.866, 9.305, 22.989], [2.618, 6.715, 24.083], [1.084, 4.268, 20.731], [0.864, 5.423, 24.452], [0.868, 4.052, 22.984], [7.519, 3.184, 19.139], [7.862, 5.425, 24.459], [2.303, 0.589, 20.331], [0.956, 9.575, 20.864], [7.868, 2.618, 24.513], [4.219, 1.384, 20.629], [6.118, 2.938, 22.698], [6.098, 6.645, 14.893], [7.869, 7.867, 24.513], [4.367, 7.864, 24.512], [7.866, 4.055, 22.987], [3.09, 4.568, 18.584], [10.091, 5.987, 16.807], [2.56, 0.981, 16.882], [3.004, 2.626, 15.78], [2.618, 2.935, 22.692], [4.365, 2.614, 24.511], [4.512, 5.609, 17.494], [7.863, 0.176, 24.462], [9.606, 0.216, 22.502], [5.807, 4.256, 18.51], [4.173, 4.195, 20.896], [0.87, 2.614, 24.511], [2.613, 0.211, 22.501], [2.626, 5.555, 20.407], [1.862, 10.098, 15.496], [8.226, 6.336, 16.109], [4.328, 3.005, 19.344], [0.643, 7.631, 17.153], [0.95, 4.499, 17.043], [5.965, 1.765, 18.796], [0.868, 9.302, 22.985], [9.616, 8.19, 22.698], [6.113, 0.215, 22.501], [0.864, 0.173, 24.454], [4.367, 4.053, 22.984], [2.614, 5.461, 22.5], [2.638, 2.013, 18.702], [4.125, 6.751, 19.334], [6.118, 6.716, 24.086], [6.112, 5.464, 22.5], [5.779, 7.847, 19.725], [0.476, 1.446, 20.08], [8.136, 4.294, 20.705], [4.368, 0.173, 24.457], [7.001, 1.796, 15.87], [6.118, 8.189, 22.698], [8.482, 0.425, 17.541], [9.605, 5.465, 22.5], [6.067, 0.375, 20.421], [9.401, 0.1, 20.382], [9.617, 2.94, 22.698], [2.618, 1.466, 24.084], [0.932, 8.474, 19.013], [4.367, 5.422, 24.456], [7.688, 9.583, 20.933], [1.084, 6.883, 20.161], [2.277, 9.98, 18.562], [2.23, 2.374, 11.317], [5.095, 2.376, 15.188], [4.081, 2.092, 13.156], [8.975, 3.03, 17.873], [7.018, 8.886, 16.063], [6.046, 7.004, 17.586], [9.669, 5.485, 18.716], [9.529, 3.481, 15.086], [6.405, 2.651, 13.429], [0.68, 1.896, 16.697], [9.154, 6.077, 20.497], [6.084, 9.585, 18.761], [7.469, 6.967, 20.232], [9.614, 9.013, 19.161], [1.08, 3.733, 15.23], [6.611, 0.064, 17.05], [7.604, 4.798, 14.197], [0.563, 3.289, 18.801], [4.604, 0.728, 16.432], [9.277, 8.216, 13.05], [1.77, 7.715, 15.205], [4.257, 5.793, 14.053]]}, "structure_after_r2SCAN": {"cell_angstrom": [10.5, 10.5, 30.0], "elements": "Si O O O O O O Si O Si O O Si O Si Si O O O O O O O Si O Si Si Si O Si O O Si O Si O O O Si Si O O O O O O Si Si O O O O O O Si Si O O O O O Si Si O O O O Si O Si O Si O Hf Hf O Hf Hf Hf O O Hf Hf O O Hf Hf O Hf O O O O O O O Hf O Hf Hf O O O Hf O O O O O O Hf O O Hf O O O Hf O O O Hf O O O Hf O Hf O O O O O O O Hf Hf O Hf Hf O O O O O Zr O O O O O O O O Zr O O O Zr Zr Eu Eu O O Eu Eu", "tags": "0001010101010001011001101010100111000001011010011110001100101100101111101222212122212212112121222111122122112211111112222221122111212121122121111111111111111111111111", "positions_angstrom": [[4.192, 7.309, 6.608], [10.113, 2.678, 7.285], [5.676, 0.878, 5.486], [2.955, 7.294, 13.21], [7.445, 2.252, 6.992], [1.419, 9.39, 12.942], [2.158, 2.069, 6.763], [5.438, 9.659, 11.62], [2.629, 6.923, 6.381], [0.953, -0.004, 14.054], [1.363, 6.406, 8.709], [2.332, 8.074, 10.714], [7.486, 5.762, 8.943], [6.693, 7.176, 8.83], [5.198, 10.013, 6.306], [9.45, 0.046, 9.818], [8.448, 8.192, 6.742], [7.358, 5.035, 10.388], [6.752, 9.278, 12.517], [10.499, 6.681, 6.341], [5.989, 3.708, 5.619], [2.441, 3.902, 13.5], [0.144, 8.94, 9.511], [3.377, 1.341, 7.559], [8.181, 7.558, 11.104], [1.363, 6.176, 7.081], [6.896, 7.034, 16.095], [5.959, 2.256, 6.369], [3.991, 9.519, 12.381], [1.162, 3.162, 7.445], [6.44, 9.789, 7.327], [9.023, 5.483, 12.772], [0.934, 7.595, 9.866], [0.382, 0.96, 10.009], [8.837, 1.728, 7.589], [5.156, 6.067, 6.249], [8.263, 9.516, 9.145], [6.666, 4.734, 7.989], [5.213, 7.354, 9.447], [9.375, 6.826, 11.991], [4.788, 8.552, 5.702], [5.309, 3.354, 10.997], [4.883, 6.0, 10.338], [4.737, 2.256, 7.469], [5.634, 0.754, 11.325], [1.644, 3.34, 9.0], [6.424, 5.077, 6.395], [5.497, 2.161, 12.068], [8.988, 10.272, 11.402], [9.947, 0.223, 14.544], [5.123, 4.034, 15.7], [8.926, 6.031, 8.259], [8.643, 1.626, 9.197], [3.774, 10.405, 6.975], [2.554, 2.441, 12.797], [5.879, 4.9, 11.035], [4.245, 7.67, 8.206], [7.83, 5.786, 5.894], [5.282, 8.683, 10.371], [1.404, 4.589, 6.758], [0.629, 5.612, 14.929], [8.283, 8.948, 12.003], [8.938, 6.659, 6.749], [8.978, 0.225, 6.977], [3.434, 6.274, 16.005], [2.813, 1.052, 9.056], [0.201, 6.712, 11.079], [1.665, 1.894, 9.822], [1.49, 1.522, 13.654], [2.673, 8.563, 12.196], [5.961, 5.188, 12.619], [8.029, 9.513, 7.535], [8.006, 1.172, 20.132], [9.734, 1.08, 23.931], [4.486, 8.913, 22.83], [0.987, 7.474, 24.354], [6.234, 1.078, 23.931], [9.18, 1.428, 16.01], [9.734, 6.329, 23.93], [4.811, 8.862, 20.708], [2.736, 7.797, 22.537], [7.983, 8.916, 22.833], [2.735, 6.326, 23.927], [1.182, 3.92, 20.647], [0.981, 5.034, 24.296], [0.985, 3.663, 22.828], [7.558, 2.85, 19.023], [7.98, 5.036, 24.303], [2.404, 0.226, 20.186], [1.104, 9.186, 20.735], [7.986, 2.228, 24.357], [4.309, 1.018, 20.47], [6.235, 2.549, 22.541], [6.121, 6.344, 14.878], [7.986, 7.478, 24.357], [4.484, 7.475, 24.356], [7.983, 3.666, 22.831], [3.171, 4.231, 18.465], [10.143, 5.695, 16.702], [2.581, 0.717, 16.756], [3.027, 2.35, 15.697], [2.735, 2.546, 22.536], [4.482, 2.225, 24.355], [4.553, 5.298, 17.374], [7.98, -0.213, 24.305], [9.723, -0.173, 22.346], [5.862, 3.908, 18.391], [4.256, 3.808, 20.759], [0.987, 2.225, 24.355], [2.73, -0.178, 22.345], [2.727, 5.205, 20.278], [1.84, 9.92, 15.352], [8.287, 6.143, 16.076], [4.395, 2.654, 19.195], [0.679, 7.313, 17.088], [1.044, 4.247, 16.941], [6.035, 1.415, 18.669], [0.985, 8.913, 22.829], [9.733, 7.801, 22.542], [6.23, -0.174, 22.345], [0.981, -0.216, 24.298], [4.484, 3.664, 22.828], [2.731, 5.072, 22.344], [2.694, 1.676, 18.59], [4.215, 6.399, 19.294], [6.235, 6.326, 23.93], [6.229, 5.075, 22.344], [5.897, 7.488, 19.588], [0.57, 1.061, 19.986], [8.243, 3.91, 20.583], [4.485, -0.216, 24.301], [7.018, 1.564, 15.773], [6.236, 7.8, 22.542], [8.523, 0.122, 17.361], [9.722, 5.076, 22.344], [6.152, 0.01, 20.284], [9.48, -0.237, 20.242], [9.734, 2.551, 22.542], [2.735, 1.077, 23.928], [1.05, 8.143, 18.906], [4.484, 5.033, 24.3], [7.8, 9.216, 20.794], [1.155, 6.498, 19.999], [2.368, 9.644, 18.411], [2.249, 2.339, 11.273], [5.122, 2.15, 15.109], [4.114, 1.972, 13.077], [8.969, 2.718, 17.739], [6.986, 8.627, 15.968], [6.083, 6.704, 17.526], [9.72, 5.105, 18.584], [9.558, 3.258, 15.028], [6.427, 2.545, 13.354], [0.691, 1.616, 16.594], [9.277, 5.714, 20.367], [6.181, 9.252, 18.65], [7.589, 6.604, 20.079], [9.75, 8.733, 19.007], [1.109, 3.476, 15.147], [6.624, -0.193, 16.952], [7.674, 4.613, 14.096], [0.584, 2.965, 18.686], [4.615, 0.466, 16.314], [9.326, 8.156, 13.06], [1.757, 7.528, 15.101], [4.223, 5.593, 13.924]]}, "run_times": ["melt and quench of 2 cells with the learned potential PET-MAD, 64 runs (166 atoms): 3,130 to 5,239 s each on 4 vCPUs (AMD EPYC, Intel Xeon).", "r²SCAN relaxation in VASP, 128 runs (166 atoms): 823 to 12,157 s each on 16 vCPUs (AMD EPYC, Intel Xeon).", "HSE06 single point in VASP, 4 runs (166 atoms): 1,653 to 2,322 s each on 16 vCPUs (AMD EPYC, Intel Xeon)."]}